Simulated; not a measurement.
{"formula": "C4H5LiO6", "space_group": "P2_1", "property": "lattice thermal conductivity", "of": {"temperature_K": 300}, "method": {"name": "the phonons' Boltzmann equation with three-phonon, four-phonon and isotope scattering, and wave-like tunnelling between branches, on forces from r²SCAN+rVV10", "program": "The DFT code, phono3py 4.13 and FourPhonon 1.3, with our own scripts for the force constants", "known_error": "In our tests near 300 K, some in PBEsol, crystals that were too anharmonic for this method or had imaginary modes came out at 0.3 to 4 times the measured value."}, "notes": ["An element's sites are numbered in the order in which the structure lists them.", "Wavevectors q are in the reciprocal axes of the conventional cell.", "The remaining notes are on the crystal's structure and ground state.", "The gap in r²SCAN+rVV10 is typically 20 to 30% too narrow, by our tests."], "caution": "Some of these results are doubtful; see the notes after them.", "values": {"conductivity_W_per_m_K": null}, "structure": {"cell": {"a": 5.027, "b": 8.22, "c": 7.407, "beta": 107.7}, "sites": [["Li", "2a", 0.0507, 0, 0.1601], ["H", "2a", 0.0974, 0.2969, 0.1384], ["H", "2a", 0.1414, 0.1765, 0.8701], ["H", "2a", 0.339, 0.7375, 0.6961], ["H", "2a", 0.3904, 0.3762, 0.6383], ["H", "2a", 0.4231, 0.031, 0.7412], ["C", "2a", 0.0151, 0.3651, 0.4764], ["C", "2a", 0.1737, 0.8143, 0.7177], ["C", "2a", 0.3021, 0.9704, 0.8224], ["C", "2a", 0.4992, 0.9221, 0.0161], ["O", "2a", 0.037, 0.7264, 0.8263], ["O", "2a", 0.0756, 0.065, 0.8373], ["O", "2a", 0.0852, 0.9346, 0.414], ["O", "2a", 0.2705, 0.3585, 0.9807], ["O", "2a", 0.2801, 0.3319, 0.5095], ["O", "2a", 0.4227, 0.9458, 0.1601]], "relaxed_in": "r²SCAN+rVV10", "starting_structure": "a measured one from the Crystallography Open Database"}, "ground_state": {"method": "r²SCAN+rVV10", "program": "dft", "energy_above_hull_meV_per_atom": 132, "magnetic_order": "none"}, "notes_on_the_results": {"notes": ["The conductivity isn't settled, since the calculation gives its phonons a mean width of 16.9% of their frequencies, counting none as over 100%, which is too wide for the method, whose limit is 8%. That width may be the method's error, since the crystal has stiff bonds, with phonons up to 3460 cm⁻¹, and where such bonds swing, as in a molecular ion, this method can overstate four-phonon scattering. Without four-phonon scattering, whose calculated rates are unsure once they are so high, the mean width would be 3.2%. The fitted force constants give no imaginary phonon.", "The solution itself came to 1.44 W/(m K), as a mean over directions. That and the figures below may be far off, and count as no values. In our tests, crystals that were too anharmonic mostly came out at 0.4 to 0.9 times their measured conductivities, but CuI at 4 times. The force constants were fitted to the forces in 142 randomly displaced supercells, with Born charges found by perturbation theory with r²SCAN.", "By direction, the solution came to 1.56 W/(m K) along a, 1.01 along b and 1.78 along c.", "The heat capacity is 1.97 MJ/(m³ K). In displacements as large as classical thermal motion's, the cubic forces are 13% of the harmonic ones. The strongest bonds set that figure, which says little of a loosely held atom. Over all the modes, most of which carry little heat, the phonons' widths are on average 16.9% of their frequencies, and would be 3.2% without four-phonon scattering. Four-phonon collisions make 46% of the scattering of those that carry the heat.", "Half of the heat is carried by phonons below 56 cm⁻¹, and nine tenths below 256, in a spectrum that reaches 3460 and whose widest gap runs from 1761 to 2840. Half is carried by free paths of over 2.4 nm, in modes that hold 1.6% of the heat capacity. Half is carried by phonons that are faster than 2.2 km/s, and half by those that live longer than 1.0 ps. These medians follow whichever modes still carry the heat, so more scattering can raise them.", "By frequency, in steps of 50 cm⁻¹ from zero, the shares of the heat are 35, 30, 6, 7, 10, 3 and 4%, with 5% above 350. By branch, counted from the lowest at each wavevector, the first 6 carry 21, 17, 19, 4, 2 and 2%, and the other 90 together 36%.", "These are the 8 modes with the largest shares of the heat on this mesh of 175 wavevectors, each with its number of equivalent wavevectors, its frequency, speed and lifetime, and their joint share: branch 3 at q = (1/7, 0, 0), ×2, 51 cm⁻¹, 5.8 km/s, 3.7 ps, 8.6%; branch 1 at q = (1/7, 0, −1/5), ×2, 24 cm⁻¹, 3.9 km/s, 4.9 ps, 5.1%; branch 1 at q = (1/7, 1/5, −1/5), ×4, 31 cm⁻¹, 3.4 km/s, 3.0 ps, 3.8%; branch 2 at q = (1/7, 0, 0), ×2, 39 cm⁻¹, 4.3 km/s, 2.9 ps, 3.7%; branch 3 at q = (0, 1/5, 0), ×2, 32 cm⁻¹, 2.8 km/s, 6.3 ps, 2.7%; branch 2 at q = (0, 1/5, 0), ×2, 22 cm⁻¹, 2.5 km/s, 7.0 ps, 2.4%; branch 1 at q = (1/7, 0, 0), ×2, 18 cm⁻¹, 2.2 km/s, 6.2 ps, 2.1%; branch 3 at q = (1/7, 2/5, 0), ×4, 59 cm⁻¹, 3.5 km/s, 1.8 ps, 1.8%. The modes nearest Γ also stand for the longer waves that the mesh misses, so their shares, and those of the lowest frequencies, depend on the mesh. The four-phonon rates are sampled at random, so the lifetime and share of a mode that is scattered mostly that way can be far off.", "It would be 55% higher without four-phonon scattering, the same with one isotope of each element, and the same by relaxation times, which treat every collision as resisting the flow. Tunnelling between modes gives 67% of it, or 0.97 W/(m K), which is left out of the shares of the heat above. Our own correction for the longest sound waves, which phono3py's mesh samples poorly, gives 5% of the conductivity. In grains of 100 nm, whose walls scatter every phonon, it is 1.41 W/(m K), or 98% as much. That includes 0.97 W/(m K) of tunnelling, which was calculated again with the walls' scattering added to the modes' widths. Of the heat in those grains, tunnelling aside, half is carried below 59 cm⁻¹ and nine tenths below 260, and the lowest three branches carry 53%. With tunnelling, the conductivity within such a grain is 1.53 W/(m K) along a, 0.99 along b and 1.74 along c. Tunnelling isn't calculated again for the mean values without four-phonon scattering and with one isotope of each element, but is held at 0.97 W/(m K).", "By the fitted force constants, the lowest optical mode at Γ is 49 cm⁻¹, with 64% of its kinetic energy on O (16% on O3 and 13% on O5) and 30% on C (10% on C1); and the lowest mode of the waves that double the cell, at q = (0, 1/2, 0), is 32 cm⁻¹, with 64% of its kinetic energy on O (14% on O3 and 12% on O6) and 29% on C. Under 40 cm⁻¹ the fit can be off by tens of cm⁻¹, and can hide a weak instability. A mode can be low because its atoms are heavy, so these shares needn't show which atom is held most loosely.", "At 300 K its phonons are strongly damped. Heat then also shifts their frequencies, which is left out, and can change the value by a third or more. The widths and the four-phonon share may be too high, and the conductivity too low, since the crystal has stiff bonds, with phonons up to 3460 cm⁻¹, and where such bonds swing, as in a molecular ion, this method can overstate four-phonon scattering. Hydrogen's zero-point motion is large, and its effect on the force constants is left out. In our test, r²SCAN gave LiH 1.5 times its measured conductivity, and NaH 3 times a pressed pellet's.", "In its harmonic spectrum, by frozen waves, a mode at Γ or on the zone's boundary is too soft, beside the calculation's noise, to be sure of its frequency or that it's real."]}, "run_times": {"this_property": ["Drawing of randomly displaced supercells: 8 s on 4 vCPUs (AMD EPYC).", "r²SCAN+rVV10 single point, 146 runs: from 5 s (96 atoms, 2×2×2 k-mesh) to 23 s (160 atoms, 6 k-points) on 16 vCPUs (AMD EPYC), summing to 24 min.", "r²SCAN DFPT permittivity and Born charges with their ground state (32 atoms, 36 k-points, further k-points of its own for the field's response): 17 s on 16 vCPUs (AMD EPYC).", "phono3py and FourPhonon, phonon Boltzmann transport with three-phonon scattering and randomly sampled four-phonon processes, after a fit of force constants to given forces (32 atoms, 175 three-phonon q-points): 29 min on 32 vCPUs (AMD EPYC).", "Together these used 22 vCPU-hours."]}}